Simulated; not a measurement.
{"formula": "C10H13N3O3", "space_group": "P-1", "property": "electric field gradients and quadrupole couplings", "method": {"name": "r²SCAN+rVV10", "program": "dft", "known_error": "In our tests on 74 crystals, 83 quadrupole couplings of various elements lay typically 10% from the measured ones, and within 25% four times in five, though small ones can be far off."}, "notes": ["The gradients are for atoms at rest. Vzz is the tensor's principal value of largest size. A coupling is the size of eQVzz/h, for the isotope's tabulated quadrupole moment Q (Stone, IAEA, INDC(NDS)-0833, 2021). A site's number counts its element's sites in the structure's order.", "Our tests had no ²H, and no ¹⁴N in a molecule. Where water or a CH₃, NH₃ or NH₄ group turns, a measured coupling is an average, and can be far smaller."], "caution": "Some of these results are doubtful; see the notes after them.", "values": {"sites": {"C1": {"Vzz_1e21_V_per_m2": 2.75, "asymmetry": 0.46}, "C2": {"Vzz_1e21_V_per_m2": 3.1, "asymmetry": 0.31}, "C3": {"Vzz_1e21_V_per_m2": 2.64, "asymmetry": 0.68}, "C4": {"Vzz_1e21_V_per_m2": 1.81, "asymmetry": 0.49}, "C5": {"Vzz_1e21_V_per_m2": 3.36, "asymmetry": 0.25}, "C6": {"Vzz_1e21_V_per_m2": 3.75, "asymmetry": 0.42}, "C7": {"Vzz_1e21_V_per_m2": 3.12, "asymmetry": 0.8}, "C8": {"Vzz_1e21_V_per_m2": 1.9, "asymmetry": 0.45}, "C9": {"Vzz_1e21_V_per_m2": 0.81, "asymmetry": 0.43}, "C10": {"Vzz_1e21_V_per_m2": 2.72, "asymmetry": 0.43}, "H1": {"Vzz_1e21_V_per_m2": 2.69, "asymmetry": 0.06, "isotope": "2H", "quadrupole_coupling_size_MHz": 0.186, "highest_NQR_line_MHz": 0.142}, "H2": {"Vzz_1e21_V_per_m2": 2.7, "asymmetry": 0.05, "isotope": "2H", "quadrupole_coupling_size_MHz": 0.187, "highest_NQR_line_MHz": 0.143}, "H3": {"Vzz_1e21_V_per_m2": 2.81, "asymmetry": 0.02, "isotope": "2H", "quadrupole_coupling_size_MHz": 0.194, "highest_NQR_line_MHz": 0.146}, "H4": {"Vzz_1e21_V_per_m2": 3.22, "asymmetry": 0.19, "isotope": "2H", "quadrupole_coupling_size_MHz": 0.222, "highest_NQR_line_MHz": 0.177}, "H5": {"Vzz_1e21_V_per_m2": 2.89, "asymmetry": 0.04, "isotope": "2H", "quadrupole_coupling_size_MHz": 0.2, "highest_NQR_line_MHz": 0.152}, "H6": {"Vzz_1e21_V_per_m2": 2.86, "asymmetry": 0.09, "isotope": "2H", "quadrupole_coupling_size_MHz": 0.197, "highest_NQR_line_MHz": 0.153}, "H7": {"Vzz_1e21_V_per_m2": 2.91, "asymmetry": 0.04, "isotope": "2H", "quadrupole_coupling_size_MHz": 0.201, "highest_NQR_line_MHz": 0.153}, "H8": {"Vzz_1e21_V_per_m2": 2.69, "asymmetry": 0.24, "isotope": "2H", "quadrupole_coupling_size_MHz": 0.186, "highest_NQR_line_MHz": 0.151}, "H9": {"Vzz_1e21_V_per_m2": 2.79, "asymmetry": 0.04, "isotope": "2H", "quadrupole_coupling_size_MHz": 0.193, "highest_NQR_line_MHz": 0.147}, "H10": {"Vzz_1e21_V_per_m2": 2.76, "asymmetry": 0.1, "isotope": "2H", "quadrupole_coupling_size_MHz": 0.191, "highest_NQR_line_MHz": 0.148}, "H11": {"Vzz_1e21_V_per_m2": 2.73, "asymmetry": 0.06, "isotope": "2H", "quadrupole_coupling_size_MHz": 0.189, "highest_NQR_line_MHz": 0.145}, "H12": {"Vzz_1e21_V_per_m2": 2.66, "asymmetry": 0.06, "isotope": "2H", "quadrupole_coupling_size_MHz": 0.184, "highest_NQR_line_MHz": 0.14}, "H13": {"Vzz_1e21_V_per_m2": 2.73, "asymmetry": 0.03, "isotope": "2H", "quadrupole_coupling_size_MHz": 0.189, "highest_NQR_line_MHz": 0.143}, "O1": {"Vzz_1e21_V_per_m2": -20.6, "asymmetry": 0.95, "isotope": "17O", "quadrupole_coupling_size_MHz": 12.8, "highest_NQR_line_MHz": 3.4}, "O2": {"Vzz_1e21_V_per_m2": 20.1, "asymmetry": 0.98, "isotope": "17O", "quadrupole_coupling_size_MHz": 12.4, "highest_NQR_line_MHz": 3.29}, "O3": {"Vzz_1e21_V_per_m2": -13.4, "asymmetry": 0.48, "isotope": "17O", "quadrupole_coupling_size_MHz": 8.32, "highest_NQR_line_MHz": 2.39}, "N1": {"Vzz_1e21_V_per_m2": -7.13, "asymmetry": 0.31, "Vzz_axis": "at 90° to the line to its nearest atom, an H", "isotope": "14N", "quadrupole_coupling_size_MHz": 3.52, "highest_NQR_line_MHz": 2.91}, "N2": {"Vzz_1e21_V_per_m2": -2.18, "asymmetry": 0.9, "Vzz_axis": "at 60° to its shortest bond (to O)", "isotope": "14N", "quadrupole_coupling_size_MHz": 1.08, "highest_NQR_line_MHz": 1.05}, "N3": {"Vzz_1e21_V_per_m2": -7.03, "asymmetry": 0.47, "Vzz_axis": "at 88° to the line to its nearest atom, an H", "isotope": "14N", "quadrupole_coupling_size_MHz": 3.47, "highest_NQR_line_MHz": 3.01}}}, "structure": {"cell": {"a": 6.382, "b": 6.811, "c": 11.317, "alpha": 88.72, "beta": 89.57, "gamma": 88.61}, "sites": [["C", "2i", 0.1523, 0.2109, 0.1716], ["C", "2i", 0.225, 0.4906, 0.6323], ["C", "2i", 0.2354, 0.2929, 0.6705], ["C", "2i", 0.2414, 0.5363, 0.5145], ["C", "2i", 0.2586, 0.1426, 0.5886], ["C", "2i", 0.2568, 0.8752, 0.1299], ["C", "2i", 0.2702, 0.3865, 0.4302], ["C", "2i", 0.2746, 0.1873, 0.47], ["C", "2i", 0.306, 0.7266, 0.0372], ["C", "2i", 0.3473, 0.3006, 0.2245], ["H", "2i", 0.0566, 0.1476, 0.2426], ["H", "2i", 0.0584, 0.3237, 0.1252], ["H", "2i", 0.1979, 0.6057, 0.0476], ["H", "2i", 0.2103, 0.0861, 0.0019], ["H", "2i", 0.2059, 0.6039, 0.6973], ["H", "2i", 0.2349, 0.6879, 0.483], ["H", "2i", 0.2627, -0.0085, 0.6202], ["H", "2i", 0.2845, 0.5842, 0.2916], ["H", "2i", 0.2927, 0.7881, 0.948], ["H", "2i", 0.2886, 0.0698, 0.4071], ["H", "2i", 0.4343, 0.3792, 0.1559], ["H", "2i", 0.4504, 0.1825, 0.2589], ["H", "2i", 0.4652, 0.6682, 0.0506], ["O", "2i", 0.1937, 0.3789, 0.8643], ["O", "2i", 0.2468, 0.0707, 0.8256], ["O", "2i", 0.259, 0.8317, 0.2372], ["N", "2i", 0.2079, 0.0573, 0.0905], ["N", "2i", 0.2242, 0.2456, 0.7919], ["N", "2i", 0.2948, 0.4378, 0.316]], "relaxed_in": "r²SCAN+rVV10", "starting_structure": "a measured one from the Crystallography Open Database"}, "ground_state": {"method": "r²SCAN+rVV10", "program": "dft", "energy_above_hull_meV_per_atom": 255, "magnetic_order": "none"}, "notes_on_the_results": {"notes": ["By Löwdin's projections, N1's p orbital along the axis of Vzz holds 1.60 electrons, and the two across it 1.24 each on average; N2's p orbital along the axis of Vzz holds 1.13 electrons, and the two across it 1.07 each on average; N3's p orbital along the axis of Vzz holds 1.58 electrons, and the two across it 1.24 each on average. These counts move charge from anions to cations, so they compare only between sites with like neighbours, and to about 0.03 electron. In our tests such counts followed large changes of a gradient, but not always those of about 10%.", "Where the asymmetry is near 1, Vzz's sign and axis say little.", "The remaining notes are on the crystal's structure and ground state.", "Its volume ends 8% smaller than in the measured structure from which it began. The calculation leaves out thermal and zero-point expansion.", "In our tests on crystals of molecules, so narrow a gap in r²SCAN+rVV10 was typically 25 to 40% narrower than HSE06's, which may itself be too narrow."]}, "run_times": {"this_property": ["r²SCAN+rVV10 single point with electric field gradients (58 atoms, 90 k-points): 30 s on 16 vCPUs (Intel Xeon).", "r²SCAN+rVV10 single point (58 atoms, 90 k-points): 61 s on 16 vCPUs (Intel Xeon).", "Together these used 24 vCPU-minutes."]}}